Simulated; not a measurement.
{"formula": "Zn8Se7S", "space_group": "F-43m", "property": "point defect", "of": {"defect": "Yb on Zn's site", "site": ["Zn", "16e", 0.6216, 0.6216, 0.6216]}, "method": {"name": "r²SCAN supercell at one k-point, searched from several starting structures in PBEsol, corrected for its size, and set against HSE06's band edges", "program": "VASP 6.6.1, with our DFT code for the band edges and the permittivity, and pydefect 0.10.1 for the correction", "known_error": "Levels of a 4f shell weren't checked against measurement, but in r²SCAN Eu's lay 1.1 and 2.9 eV nearer the valence band, in two crystals, than an empirical model of spectra puts them; formation energies were 0.5 eV off for Schottky and Frenkel pairs, nearly all in halides, and a like calculation of neutral oxygen vacancies was 0.8 eV off."}, "notes": ["An electron that might trap itself beside it wasn't sought. Only the nearest neighbours are listed, so longer bonds may be left out. An element's sites are numbered in the order in which the structure lists them.", "The remaining notes are on the crystal's structure and ground state.", "The gap in r²SCAN is typically 20 to 30% too narrow, by our tests."], "caution": "Some of these results are doubtful; see the notes after them.", "structure": {"cell": {"a": 11.264}, "sites": [["Zn", "16e", 0.1252, 0.1252, 0.1252], ["Zn", "16e", 0.6216, 0.6216, 0.6216], ["Se", "4a", 0, 0, 0], ["Se", "24g", 0.5006, 0.25, 0.25], ["S", "4b", 0.5, 0.5, 0.5]], "relaxed_in": "r²SCAN", "starting_structure": "an ordered model of a disordered alloy, made by putting other elements into a structure from the Materials Project or the Crystallography Open Database and relaxing it with the learned potential PET-OMat"}, "values": {"stable_charges": null, "transition_levels": null, "formation_energy_with_fermi_level_at_valence_band_top_eV": null, "formation_energy_with_fermi_level_in_mid_gap_eV": null}, "ground_state": {"method": "r²SCAN", "program": "our DFT code", "energy_above_hull_meV_per_atom": 5, "magnetic_order": "none"}, "notes_on_the_results": {"notes": ["Charges from +2 to −2 were calculated, in a supercell of 64 atoms whose images lie 11.3 Å apart. There, at one mean-value k-point, away from Γ, VASP relaxed 31 defect structures with PBEsol, and then, with r²SCAN, the best at each charge that the defect held. A relaxation stops, often at its first step in the second functional, once it is predicted to gain under 4 meV more in the first or 8 meV in the second, and that gain is counted. One that runs out of steps may have up to 50 meV left. The size correction (after Kumagai and Oba) uses a static permittivity of 9.4. Each of two sites of Zn had its own search through the charges. The numbers here are for the site Zn2, on which the defect costs least in PBEsol at a charge of 0.", "The band edges are HSE06's, by our DFT code, 2.5 eV apart. Aligned by the mean electrostatic potential, HSE06's valence-band top lies 0.34 eV below r²SCAN's, and its conduction-band bottom 0.22 eV above r²SCAN's, whose gap is 1.91 eV with the supercell's settings. Unless it is said below, a deep level stays put while those edges move, so its depth changes by that edge's shift.", "The defect's levels aren't settled, since at a charge of +2, −1 and −2 a run didn't finish or didn't settle.", "The study goes on without counting those runs of the defect, so none of the numbers below is settled. That leaves no calculated state at a charge of −1 and −2, though one there may be stable. It may lie far lower, so any formation energy below may be far too high, and any charge beyond those that were calculated is a guess. As the Fermi level rises through the gap, the defect's charge goes from +1 to 0. (+1/0) lies 2.32 eV above the valence-band top and 0.15 eV below the conduction-band bottom: its hole traps itself on a single Yb (one with 1 S and 3 Se neighbours). That comes from the closed shell's own orbital, counted from the band edge, which avoids the self-interaction that spreads such a carrier. This level moves with that edge, so HSE06's shift is no part of its depth.", "At a charge of 0, it has 1 S at 2.62 Å and 3 Se at 2.72 Å, where Zn had 1 S at 2.37 Å and 3 Se at 2.46 Å. At a charge of +1 the defect has the trapped hole. 100% of its orbital is on one Yb. The Yb's bond to S, of 2.62 Å, lengthens by 0.01 Å, and its 3 bonds to Se, of 2.72 Å, change by between −0.01 and +0.01 Å.", "Formation energy, not settled: 0.29 eV with the Fermi level in mid-gap (−0.95 eV at the valence-band top and 1.37 eV at the conduction-band bottom), under the conditions of growth that favour the defect most, with chemical potentials, counted from the elements at 0 K, of −2.96 eV for Yb and 0.00 eV for Zn, in equilibrium with solid ZnSe from the Materials Project and solid YbS from the Materials Project. Where the energy is below zero, the defect would form until it had moved the Fermi level. These energies put the crystal 5 meV per atom above its competing phases of other formulas, which is within the functional's error, so it is taken as level with them, which narrows the chemical potentials' range or fixes them.", "At a charge of +2, −1 and −2 at least one starting structure didn't settle, or rearranged the whole cell, and is left out. Where Yb has a partly filled d or f shell, its levels are less sure, since r²SCAN misplaces such a shell. Spin–orbit coupling is left out, though it is strong in the f shell of Yb.", "The levels on the other site are only for information, and are from r²SCAN's energies, counted from HSE06's valence-band top. On Zn1 it costs 0.31 eV more in mid-gap, and has (+1/0) at 2.33 eV, though that isn't settled. On Zn1 the levels aren't settled, since at a charge of +2, +1 and −2 a run didn't finish or didn't settle. So a lower state on another site may have been missed.", "These further numbers aren't settled. The distortion that traps the hole costs 0.12 eV, so that its light would peak at 0.03 eV."]}, "run_times": {"this_property": ["Our DFT code, r²SCAN single point (16 atoms, 3×3×3 k-mesh): 11 s on 4 vCPUs (AMD EPYC).", "Our DFT code, HSE06 single point with band energies (16 atoms, 3×3×3 k-mesh, bands at 1 k-point): 40 s on 16 vCPUs (AMD EPYC).", "Our DFT code, r²SCAN single point with band energies (16 atoms, 4×4×4 k-mesh, bands at 4 k-points): 17 s on 4 vCPUs (AMD EPYC).", "Our DFT code, r²SCAN DFPT Γ-point phonons, permittivity and Born charges with their ground state (16 atoms, 4×4×4 k-mesh, further k-points of its own for the field's response): 63 s on 16 vCPUs (AMD EPYC).", "pydefect, finite-size charge corrections, 28 runs: 2 to 4 s each on 4 vCPUs, summing to 76 s.", "Its runs, timed or not, include those on the perfect crystal, and any on an element, but not those behind its hull of competing phases."]}}